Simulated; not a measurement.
{"formula": "Ni2VO3(PO4)", "space_group": "Cm", "property": "infrared spectrum", "method": {"name": "r²SCAN+U (U = 2.4 eV on Ni and 1 eV on V), from the harmonic vibrations at Γ and the Born charges, with those charges from Berry phases, and with the electronic permittivity in HSE06", "program": "dft", "known_error": "In our tests of r²SCAN on 200 measured infrared and Raman lines of 41 crystals, half of the frequencies were within 1.6% and nine in ten within 7%, soft ones worst, but no intensity was compared with a measurement; none of those tests was on a magnet."}, "notes": ["In our tests HSE06's electronic permittivity was 5% below the measured one in MnO, and 7 to 25% below PBEsol+U's in four oxides.", "By symmetry, the optical modes are 17A′ + 13A″, seen in both Raman and infrared spectra.", "Only a few kinds of bond are examined in naming a mode's motion, so it may also stretch others.", "The lines are at their harmonic, transverse frequencies. Stability away from Γ wasn't calculated. Intensities are areas, averaged over directions and for a mole of the formula as it's written. A relative one has the largest as 100. Brackets give the direction of the field that is absorbed. Only the main shares of the kinetic energy are given.", "The remaining notes are on the crystal's structure and ground state.", "In our tests on oxides of divalent Mn or Ni, the gap in r²SCAN with a U was mostly too narrow, by up to 1.8 eV.", "r²SCAN+U can choose the wrong magnetic order, or give one to a crystal that really has none."], "caution": "Some of these results are doubtful; see the notes after them.", "values": {"infrared_active_lines": 30, "strongest_line_cm-1": 810, "its_intensity_km_per_mol": 1837, "total_intensity_km_per_mol": 10994, "highest_polar_longitudinal_frequency_cm-1": 1189, "lines": [{"frequency_cm-1": 131, "symmetry": "A″ (∥ b)", "relative_intensity": 3, "raman_active": true, "kinetic_energy": "O 78%, Ni 18%"}, {"frequency_cm-1": 152, "symmetry": "A″ (∥ b)", "relative_intensity": 2, "raman_active": true, "kinetic_energy": "Ni 81%"}, {"frequency_cm-1": 170, "symmetry": "A″ (∥ b)", "relative_intensity": 1, "raman_active": true, "kinetic_energy": "Ni 47%, O 37%"}, {"frequency_cm-1": 171, "symmetry": "A′ (⊥ b)", "relative_intensity": 2, "raman_active": true, "kinetic_energy": "Ni 72%, V 16%"}, {"frequency_cm-1": 184, "symmetry": "A′ (⊥ b)", "relative_intensity": 4, "raman_active": true, "kinetic_energy": "O 71%, Ni 19%"}, {"frequency_cm-1": 190, "symmetry": "A″ (∥ b)", "relative_intensity": 0, "raman_active": true, "kinetic_energy": "Ni 56%, O 43%"}, {"frequency_cm-1": 216, "symmetry": "A′ (⊥ b)", "relative_intensity": 9, "raman_active": true, "kinetic_energy": "Ni 56%, O 33%"}, {"frequency_cm-1": 217, "symmetry": "A″ (∥ b)", "relative_intensity": 0, "raman_active": true, "kinetic_energy": "O 93%"}, {"frequency_cm-1": 239, "symmetry": "A′ (⊥ b)", "relative_intensity": 24, "raman_active": true, "kinetic_energy": "O 54%, Ni 31%"}, {"frequency_cm-1": 268, "symmetry": "A″ (∥ b)", "relative_intensity": 11, "raman_active": true, "kinetic_energy": "O 60%, Ni 29%"}, {"frequency_cm-1": 292, "symmetry": "A′ (⊥ b)", "relative_intensity": 14, "raman_active": true, "kinetic_energy": "O 60%, Ni 21%, V 17%"}, {"frequency_cm-1": 319, "symmetry": "A′ (⊥ b)", "relative_intensity": 10, "raman_active": true, "kinetic_energy": "O 74%, V 21%"}, {"frequency_cm-1": 341, "symmetry": "A″ (∥ b)", "relative_intensity": 0, "raman_active": true, "kinetic_energy": "O 71%, V 21%"}, {"frequency_cm-1": 344, "symmetry": "A′ (⊥ b)", "relative_intensity": 41, "raman_active": true, "kinetic_energy": "O 53%, V 32%"}, {"frequency_cm-1": 375, "symmetry": "A″ (∥ b)", "relative_intensity": 0, "raman_active": true, "kinetic_energy": "O 83%"}, {"frequency_cm-1": 388, "symmetry": "A′ (⊥ b)", "relative_intensity": 17, "raman_active": true, "kinetic_energy": "O 85%"}, {"frequency_cm-1": 410, "symmetry": "A′ (⊥ b)", "relative_intensity": 0, "raman_active": true, "kinetic_energy": "O 82%"}, {"frequency_cm-1": 431, "symmetry": "A″ (∥ b)", "relative_intensity": 1, "raman_active": true, "kinetic_energy": "O 89%"}, {"frequency_cm-1": 447, "symmetry": "A′ (⊥ b)", "relative_intensity": 4, "raman_active": true, "kinetic_energy": "O 92%"}, {"frequency_cm-1": 494, "symmetry": "A″ (∥ b)", "relative_intensity": 0, "raman_active": true, "kinetic_energy": "O 92%"}, {"frequency_cm-1": 538, "symmetry": "A′ (⊥ b)", "relative_intensity": 4, "raman_active": true, "kinetic_energy": "O 70%, P 28%"}, {"frequency_cm-1": 551, "symmetry": "A″ (∥ b)", "relative_intensity": 9, "raman_active": true, "kinetic_energy": "O 80%, P 19%"}, {"frequency_cm-1": 652, "symmetry": "A′ (⊥ b)", "relative_intensity": 3, "raman_active": true, "kinetic_energy": "O 51%, P 38%"}, {"frequency_cm-1": 810, "symmetry": "A′ (⊥ b)", "relative_intensity": 100, "raman_active": true, "kinetic_energy": "O 69%, V 30%"}, {"frequency_cm-1": 811, "symmetry": "A′ (⊥ b)", "relative_intensity": 45, "raman_active": true, "kinetic_energy": "O 93%"}, {"frequency_cm-1": 819, "symmetry": "A″ (∥ b)", "relative_intensity": 94, "raman_active": true, "kinetic_energy": "O 67%, V 32%"}, {"frequency_cm-1": 940, "symmetry": "A′ (⊥ b)", "relative_intensity": 41, "raman_active": true, "kinetic_energy": "O 69%, P 30%", "motion": "stretches P–O"}, {"frequency_cm-1": 1004, "symmetry": "A′ (⊥ b)", "relative_intensity": 29, "raman_active": true, "kinetic_energy": "O 78%, P 22%", "motion": "stretches P–O"}, {"frequency_cm-1": 1047, "symmetry": "A″ (∥ b)", "relative_intensity": 43, "raman_active": true, "kinetic_energy": "O 59%, P 41%", "motion": "stretches P–O"}, {"frequency_cm-1": 1081, "symmetry": "A′ (⊥ b)", "relative_intensity": 86, "raman_active": true, "kinetic_energy": "O 84%, P 16%", "motion": "stretches P–O"}]}, "structure": {"cell": {"a": 6.29, "b": 8.38, "c": 4.728, "beta": 102.01}, "sites": [["Ni", "4b", 0, 0.1858, 0], ["V", "2a", 0.2584, 0, 0.5961], ["P", "2a", 0.7313, 0, 0.4045], ["O", "2a", 0.1291, 0, 0.2392], ["O", "2a", 0.5309, 0, 0.5425], ["O", "2a", 0.9213, 0, 0.6756], ["O", "4b", 0.2335, 0.3485, 0.2237], ["O", "4b", 0.2624, 0.1729, 0.7867]], "relaxed_in": "r²SCAN+U (U = 2.4 eV on Ni and 1 eV on V)", "starting_structure": "a calculated one from the Open Quantum Materials Database"}, "ground_state": {"method": "r²SCAN+U", "program": "dft", "energy_above_hull_meV_per_atom": 20, "magnetic_order": "antiferromagnetic"}, "notes_on_the_results": {"notes": ["The second strongest line, at 819 cm⁻¹, is 94% as strong as the strongest, so a small error could make them change places.", "The Born charges, as means over directions and each element's atoms, are 2.43 for Ni, 4.78 for V, 4.42 for P and −2.01 for O. A line's dipole needn't follow from the mean Born charges, since their principal values run from −5.36 to −0.63 for O."]}, "run_times": {"this_property": ["r²SCAN+U finite-difference Γ-point phonons with their ground state (22 atoms, 60 k-points, spin-polarised): 14 min on 16 vCPUs (Intel Xeon).", "r²SCAN+U single point with Berry-phase polarisation, 39 runs (22 atoms, 120 k-points, spin-polarised): 21 s to 1.9 min each on 16 vCPUs, summing to 32 min.", "HSE06 single point (22 atoms, 20 k-points, spin-polarised): 57 s on 16 vCPUs (Intel Xeon).", "HSE06 DFPT permittivity and Born charges with their ground state (22 atoms, 20 k-points, further k-points of its own for the field's response, spin-polarised): 5.2 min on 32 vCPUs (Intel Xeon).", "Together these used 15 vCPU-hours."]}}